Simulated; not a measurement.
{"formula": "VTc", "space_group": "Pm-3m", "property": "orbital make-up of the electronic states", "method": {"name": "r²SCAN, with Löwdin's projections of the states", "program": "our DFT code", "known_error": "In our tests on 61 crystals, our DFT code and VASP agreed within 0.05 eV on a centre and 1 point on a share nine times in ten, but another choice of orbitals often changes a share by 10 to 60% of itself, and typically moves a centre by 0.1 eV, or by 0.3 for an early metal's d and 0.7 for a metal's p."}, "notes": ["Our DFT code projects the states on free atoms' orbitals, made orthogonal by Löwdin's method, and our own script averages over energy, so counts and shares are approximate.", "A shell's centre is the mean energy of the middle 80% of its filled states, over all its element's atoms, and its marks are the means around their 10% and 90% points. Its count includes its share of the bonds, so a formally empty shell has one too.", "Energies are from the Fermi level, and states are counted down to −12 eV, or −17 for V 3d. A shell may have gaps between its marks, so its centre is a mean and needn't be a level. Weight in a distant band can pull a mark far out, and the centre too.", "Densities of states are of both spins, and are converged to about 5%, except beside narrow peaks and in dips. Those at the Fermi level are averaged over about 0.1 eV, so beside a steep edge they take in its tail.", "The rest of the states lies in shells that aren't named, such as most elements' outer s, or in no orbital, as between the atoms. Most metals' empty p shells aren't projected on, so their neighbours' counts and shares take in part of that weight."], "values": {"filled_shells": {"V 3d": {"electrons_per_atom": 3.8, "centre_eV": -2.53, "lower_mark_eV": -4.5, "upper_mark_eV": -1.0}, "Tc 4d": {"electrons_per_atom": 6.2, "centre_eV": -2.94, "lower_mark_eV": -4.7, "upper_mark_eV": -1.1}}, "states_at_the_fermi_level_per_eV_per_atom": 0.32, "mean_states_per_eV_per_atom_in_ranges_from_the_fermi_level": {"−1.5 to 0 eV": 0.73, "−0.3 to 0 eV": 0.31, "0 to 0.3 eV": 0.41, "0 to 1.5 eV": 1.21}, "shares_at_the_fermi_level_percent": {"V 3d": 53, "Tc 4d": 27, "the rest": 20}, "states_at_the_fermi_level_per_eV_per_atom_of_its_element": {"V 3d": 0.34, "Tc 4d": 0.17}}, "structure": {"cell": {"a": 3.006}, "sites": [["V", "1a", 0, 0, 0], ["Tc", "1b", 0.5, 0.5, 0.5]], "relaxed_in": "r²SCAN", "starting_structure": "a measured one from the Crystallography Open Database"}, "ground_state": {"method": "r²SCAN", "program": "our DFT code", "energy_above_hull_meV_per_atom": 0, "magnetic_order": "none"}, "notes_on_the_results": {"notes": ["Within 1.5 eV of the Fermi level the density of states, per eV and atom and averaged over about 0.1 eV, is highest (1.76) at the upper end of that range. Within 1.5 eV of the Fermi level it is lowest (0.29) at −0.10 eV."]}, "run_times": {"this_property": ["Our DFT code, r²SCAN single point with density of states (2 atoms, 12×12×12 k-mesh, 22×22×22 k-mesh for the density of states): 5 s on 4 vCPUs (AMD EPYC)."]}}